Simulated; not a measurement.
{"formula": "C16H36N4NiO4P2S4", "space_group": "P-1", "property": "relaxed structure and formation energy", "method": {"name": "r²SCAN+rVV10", "program": "dft", "known_error": "On molecular and organic crystals with hydrogen in our tests, none with a Hubbard U, it put 14 formation energies 0.1 eV per atom below their measured enthalpies, and made volumes 5% too small, on average. Its competing phases and elements may have used any of our builds. Put on one zero, their energies agreed within 0.13 meV per atom in nine of ten, but about one magnetic run in fifty ended in another state."}, "notes": ["The hull is built from a list of measured and predicted phases of these elements, in the same method. Most of those were relaxed by a learned potential and then loosely by DFT, which in a few left the potential's cell as it was.", "In our tests the cohesive energies of 22 transition metals missed by 0.4 eV per atom on average, and a compound carries its elements' errors in proportion.", "The formation energy leaves out zero-point energy, which matters with so much hydrogen, and in our tests those of compounds rich in N–H bonds lay 0.06 to 0.19 eV per atom below their measured enthalpies.", "The cohesive energy is relative to free atoms, and not to free molecules.", "An organic compound can lie far above the hull and still keep, since its bonds change only over high barriers.", "The groups are judged by their atoms' distances, and leave out bonds to metals.", "A label such as N1 counts that element's sites, in the structure's order.", "Our list of phases has no other structure of this formula, so none was compared."], "caution": "Some of these results are doubtful; see the notes after them.", "values": {"formation_energy_eV_per_atom": -0.321, "energy_above_hull_meV_per_atom": 133, "cohesive_energy_eV_per_atom": 4.24, "band_gap_eV": 1.66, "gap_is_direct": true, "least_direct_gap_eV": 1.66, "density_g_per_cm3": 1.51, "volume_Å3_per_atom": 9.79, "magnetic_order": "none", "covalent_groups_of_non_metals_per_formula_unit": {"C8H18N2O2PS2": 2}, "dimensions_of_bonding": 0, "is_polar": false, "nearest_neighbours_Å": {"N–H": 1.01, "H–C": 1.09, "N–C": 1.31, "C–O": 1.47, "P–O": 1.57, "C–S": 1.76, "P–S": 2.01, "Ni–S": 2.2}, "neighbours": {"N1": "1 H at 1.01 Å and 2 C at 1.34 and 1.45 Å (C–N–C 121°)", "N2": "1 C at 1.31 Å and 1 P at 1.59 Å (C–N–P 126°)", "H1": "1 N at 1.01 Å, facing 1 S at 2.66 Å (N–H···S 157°)", "H2, H3, H4, H5, H6, H7, H8, H9, H10, H11, H12, H13, H14, H15, H16, H17 and H18": "1 C at 1.09 to 1.10 Å", "Ni": "4 S (2 at 2.20 and 2 at 2.21 Å) [NiS₄ square, angles 82 to 98°]", "C1": "2 N at 1.31 and 1.34 Å (117° apart) and 1 S at 1.76 Å", "C2": "3 H at 1.09 Å and 1 N at 1.45 Å", "C3, C5, C6 and C8": "3 H at 1.09 Å and 1 C at 1.51 Å", "C4 and C7": "1 H at 1.09 to 1.10 Å, 1 O at 1.47 to 1.48 Å and 2 C at 1.51 Å", "P": "2 O at 1.57 Å, 1 N at 1.59 Å and 1 S at 2.01 Å", "O1 and O2": "1 C at 1.47 to 1.48 Å and 1 P at 1.57 Å (C–O–P 120 to 123°)", "S1": "1 C at 1.76 Å and 1 Ni at 2.21 Å (C–S–Ni 118°)", "S2": "1 P at 2.01 Å and 1 Ni at 2.20 Å (P–S–Ni 101°)"}, "lowest_mixture_of_other_formulas": [{"formula": "CH4", "space_group": "I-43m", "share_of_atoms": 0.386, "formation_energy_eV_per_atom": -0.258, "structure_is_from": "the Materials Project"}, {"formula": "(NH4)4P2O7", "space_group": "C2/c", "share_of_atoms": 0.227, "formation_energy_eV_per_atom": -1.087, "structure_is_from": "the Materials Project"}, {"formula": "C", "share_of_atoms": 0.162}, {"formula": "(NH4)2P2S6", "space_group": "I222", "share_of_atoms": 0.105, "formation_energy_eV_per_atom": -0.406, "structure_is_from": "our own calculations"}, {"formula": "(NH4)2S", "space_group": "Fm-3m", "share_of_atoms": 0.051, "formation_energy_eV_per_atom": -0.377, "structure_is_from": "OQMD"}, {"formula": "Ni3S4", "space_group": "Fd-3m", "share_of_atoms": 0.035, "formation_energy_eV_per_atom": -0.506, "structure_is_from": "the Materials Project"}, {"formula": "NH4PO2N2H4", "space_group": "P2_1/c", "share_of_atoms": 0.035, "formation_energy_eV_per_atom": -0.828, "structure_is_from": "the Materials Project"}], "energy_above_that_mixture_meV_per_atom": 133}, "structure": {"cell": {"a": 8.538, "b": 8.676, "c": 9.482, "alpha": 93.85, "beta": 90.23, "gamma": 110.48}, "sites": [["N", "2i", 0.1009, 0.5876, 0.2229], ["N", "2i", 0.2197, 0.8616, 0.2792], ["H", "2i", 0.0361, 0.4925, 0.1534], ["H", "2i", 0.1284, 0.015, 0.5139], ["H", "2i", 0.1473, 0.6003, 0.4419], ["H", "2i", 0.1573, 0.4224, 0.3413], ["H", "2i", 0.1672, 0.3101, 0.5514], ["H", "2i", 0.1842, 0.2326, 0.7164], ["H", "2i", 0.2639, 0.723, 0.8436], ["H", "2i", 0.2759, 0.5229, 0.8344], ["H", "2i", 0.2891, 0.9905, 0.727], ["H", "2i", 0.3222, 0.6165, 0.3374], ["H", "2i", 0.3539, 0.9118, 0.5691], ["H", "2i", 0.3465, 0.6503, 0.6917], ["H", "2i", 0.3673, 0.3519, 0.6319], ["H", "2i", 0.3643, 0.2335, 0.9189], ["H", "2i", 0.4101, 0.3494, 0.1638], ["H", "2i", 0.4458, 0.807, 0.0765], ["H", "2i", 0.4775, 0.1072, 0.649], ["H", "2i", 0.4404, 0.6004, 0.0701], ["Ni", "1a", 0, 0, 0], ["C", "2i", 0.1207, 0.7421, 0.1931], ["C", "2i", 0.1869, 0.555, 0.343], ["C", "2i", 0.2422, 0.2592, 0.6142], ["C", "2i", 0.2534, 0.1035, 0.542], ["C", "2i", 0.3495, 0.0233, 0.6266], ["C", "2i", 0.3387, 0.6496, 0.8065], ["C", "2i", 0.4894, 0.2817, 0.1232], ["C", "2i", 0.4915, 0.2765, 0.9637], ["P", "2i", 0.2634, 0.0538, 0.2642], ["O", "2i", 0.3421, 0.149, 0.409], ["O", "2i", 0.411, 0.1098, 0.1595], ["S", "2i", 0.0098, 0.7561, 0.041], ["S", "2i", 0.0683, 0.1203, 0.2139]], "relaxed_in": "r²SCAN+rVV10", "before_relaxation": {"source": "a measured one from the Crystallography Open Database", "space_group": "P-1", "cell": {"a": 8.75, "b": 8.81, "c": 9.62, "alpha": 93.6, "beta": 90.68, "gamma": 111.4}, "sites": [["N", "2i", 0.0951, 0.59, 0.2161], ["N", "2i", 0.2165, 0.8606, 0.275], ["H", "2i", 0.038, 0.508, 0.156], ["H", "2i", 0.1387, 0.0242, 0.5121], ["H", "2i", 0.1403, 0.593, 0.4213], ["H", "2i", 0.1463, 0.4343, 0.3348], ["H", "2i", 0.1882, 0.3036, 0.5415], ["H", "2i", 0.1925, 0.2357, 0.6914], ["H", "2i", 0.2842, 0.724, 0.8365], ["H", "2i", 0.2869, 0.5433, 0.8361], ["H", "2i", 0.2883, 0.9957, 0.7094], ["H", "2i", 0.2951, 0.606, 0.3292], ["H", "2i", 0.3404, 0.921, 0.5701], ["H", "2i", 0.3555, 0.6515, 0.7069], ["H", "2i", 0.3605, 0.337, 0.6208], ["H", "2i", 0.3747, 0.2242, 0.9267], ["H", "2i", 0.4204, 0.3441, 0.1555], ["H", "2i", 0.4531, 0.8005, 0.0675], ["H", "2i", 0.4565, 0.0961, 0.6387], ["H", "2i", 0.4572, 0.6202, 0.0659], ["Ni", "1a", 0, 0, 0], ["C", "2i", 0.1183, 0.7435, 0.1886], ["C", "2i", 0.1757, 0.5528, 0.335], ["C", "2i", 0.2482, 0.2582, 0.603], ["C", "2i", 0.2534, 0.1024, 0.5345], ["C", "2i", 0.3424, 0.0218, 0.6207], ["C", "2i", 0.3454, 0.6543, 0.8083], ["C", "2i", 0.4862, 0.278, 0.1219], ["C", "2i", 0.4878, 0.2697, 0.9651], ["P", "2i", 0.2623, 0.0517, 0.2611], ["O", "2i", 0.3415, 0.1435, 0.404], ["O", "2i", 0.4066, 0.1078, 0.1594], ["S", "2i", 0.0112, 0.758, 0.0378], ["S", "2i", 0.0753, 0.1199, 0.2119]]}}, "measured": ["Measured at 173 K: a = 8.750 Å, b = 8.810 Å, c = 9.620 Å, α = 93.60°, β = 90.68° and γ = 111.40° (Babashkina et al., Dalton transactions, 2011; COD 7015238). The relaxed volume is 4.7% smaller. In the measured cell, the relaxed fractional coordinates put every atom but H within 0.13 Å of its measured place, and every H within 0.26 Å. A measured place of H is often rough, above all where it was found with X-rays, which hardly see H and put it too near the atom that it is bonded to."], "notes_on_the_results": {"notes": ["DFT reaches this structure both by itself and after a learned potential has taken the relaxation's first steps. No distortion of lower symmetry was looked for, except any that an order of spins or orbitals brings, so the crystal may be unstable against one.", "Through its 4 S, Ni shares corners with 2 P. Through its 1 N, 2 O and 1 S, P shares a corner with 1 Ni. That count leaves out C.", "The strongest bonds, judged by their lengths, form separate NiC₁₆P₂O₄N₄H₃₆S₄ groups, and the shortest contact between those is H–H at 2.13 Å. Between atoms other than H it is C–O at 3.40 Å.", "The formation energy is relative to N₂ molecules, H₂ molecules, ferromagnetic fcc Ni, graphite, black P (measured enthalpies usually start from red P or else from white P, which lies higher), O₂ molecules and orthorhombic S₈.", "No moments survive from a start with parallel spins.", "The band gap is direct, at Γ. The valence bands are as high at the zone-boundary point k = (0, 0.5, −0.5), to within 0.01 eV. Here k is in the reciprocal axes of the conventional cell.", "In our tests on crystals of molecules, so narrow a gap in r²SCAN+rVV10 was typically 40 to 50% narrower than HSE06's."]}, "run_times": {"relaxation_and_ground_state": ["The learned potential PET-OMat, first guess at the structure, which DFT may not use (67 atoms): 25 s on 4 vCPUs (Intel Xeon).", "r²SCAN+rVV10 single point, 2 runs (67 atoms, 18 k-points, spin-polarised): 23 to 54 s each on 16 vCPUs.", "r²SCAN+rVV10 relaxation, 5 runs (67 atoms): from 23 s (18 k-points, 2 steps) to 43 s (8 k-points, 10 steps) on 16 vCPUs, summing to 3.0 min.", "r²SCAN+rVV10 single point with band energies, 2 runs (67 atoms, 18 k-points): 14 s (bands at 29 k-points) and 38 s (bands at 106 k-points) on 16 vCPUs (AMD EPYC).", "Together these used 84 vCPU-minutes."]}}